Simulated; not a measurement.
{"material": "A free film of polar orthorhombic (Pca2₁) Hf0.5Zr0.5O2 with (101) faces, 12 layers of cations thick, at its crystal's own lattice, with 1 × (OH⁻ added on the polarisation's positive face and H⁺ added on its negative one) in the cell", "series": ["A free film of polar orthorhombic (Pca2₁) Hf0.5Zr0.5O2 with (101) faces, at its crystal's own lattice, with 1 × (OH⁻ added on the polarisation's positive face and H⁺ added on its negative one) in the cell. What changes is the thickness.", "A free film of polar orthorhombic (Pca2₁) Hf0.5Zr0.5O2 with (101) faces, 12 layers of cations thick, at its crystal's own lattice. What changes is what cancels the polarisation's bound charge.", "A free film of a compound in the phase polar orthorhombic (Pca2₁) with (101) faces, 12 layers of cations thick, at its crystal's own lattice, with 1 × (OH⁻ added on the polarisation's positive face and H⁺ added on its negative one) in the cell. What changes is the compound."], "method": "Plane-wave PAW DFT in VASP 6.6.1, with static nuclei and a 600 eV cutoff, on a neutral periodic film of Zr12Hf12O49H2 with 14 Å of vacuum and a dipole correction. It was cut from the crystal's r²SCAN+rVV10 structure (indexed on a cell of 5.248, 5.039 and 5.061 Å at 90.0°, 90.2° and 90.0°), with a face of 5.039 × 7.304 Å at 90.0°. Hf and Zr fill alternate planes, which cross the film. Energies are on a 2×1 k-mesh that is shifted off Γ. Levels are on a 2×2 one with Γ, which can miss a band's edge, and so are HSE06's energies, as differences from r²SCAN+rVV10's. One-shot HSE06 is HSE06's energy and levels on r²SCAN+rVV10's orbitals, without self-consistency. There is no vibrational energy, substrate or electrode. The learned potential PET-MAD, with an electrostatic term of ours, relaxed 853 arrangements of a face on 1 cut of the crystal, with the inside held, and then 43 whole films. It also relaxed 1 start made from the forms that like films take at another thickness or strain, in a smaller cell or in a like compound, or from its own with Hf and Zr exchanged. With steps from PET-MAD, r²SCAN+rVV10 relaxed 3 structures, and this is the lowest that keeps the phase. The others ended +0.16 and +0.23 eV from it. No larger cell was searched, and no other phase unless this film or a like one fell into it. Every atom was free, with no symmetry. The other functionals' values are single points on that structure and on its crystal's. By our own marks, a film keeps its phase if at most a twentieth of its middle layers' bonds break, as few are new, and as vectors they lie within 0.35 Å of the crystal's on average. A bond that moves by over 1.2 Å counts as broken.", "known_errors": ["We have no measured energy for this sort of ending.", "The crystals' ionisation energies in HSE06, one-shot or self-consistent, against 9 from photoemission on oxides and GaN: 7% off on average (our mark is 10%), and 3 are too large in size; the changes between them are 71% off (mark 50%), and 24 of 27 go the right way. This missed our marks.", "A search with twice the effort, from another seed, found a lower form, by over 0.02 J/m², in 3 of 34 films with an ending or moved ions that keep their phase. The largest gain was 0.09 J/m², or 8% of their mean surface energy.", "The records give the forms so found, but a film with no such start may have missed as much.", "With hydrogen on the faces, the levels depend on which of several nearly tied arrangements is lowest. In 33 of our first 94 watered films with several forms, those within 0.1 eV of each other differed by over 0.5 eV in the vacuum's step, and by up to 1.9 eV, or 30% of an ionisation energy.", "In PBEsol, Quantum ESPRESSO's energies for each area differ from VASP's by 1.1% on average, in 82 of our bare films.", "On average over the 306 of our bare Hf0.5Zr0.5O2 films that had both, one-shot HSE06 differs from self-consistent HSE06 by 0.2% in the energy for each area, +0.05 eV (+0.6%) in the ionisation energy and +0.13 eV (+2.4%) in the gap."], "doubts": ["Some of these results are doubtful; see the notes after them."], "thickness_at_the_crystal's_density_nm": 2.18, "r²SCAN+rVV10_phase": "Of the 81 bonds that its middle has as cut, it has broken 0, and it has made 0 new. As vectors they lie 0.04 Å from the crystal's. The coordination there is 6.8. So it keeps its phase.", "energies": {"about": "The film's energy over that of its crystal and the gases, for the area of its two faces, so it's their mean. The cell takes up 1 H2O, as free molecules at 0 K.", "surface_energy_J_per_m2": {"r²SCAN+rVV10": 1.468, "r²SCAN": 1.262, "PBEsol": 1.194, "LDA": 1.359, "one-shot HSE06": 1.203, "spread_as_percent_of_the_main_value": 19}, "the_compound's_usual_phase": "monoclinic (P2₁/c)", "the_film's_energy_over_that_phase's_crystal_and_the_gases_meV_per_cation": {"r²SCAN+rVV10": 319.8, "r²SCAN": 296.2, "PBEsol": 283.8, "LDA": 303.4, "one-shot HSE06": 296.5}, "its_own_crystal's_part_of_that_meV_per_cation": {"r²SCAN+rVV10": 38.7, "r²SCAN": 54.6, "PBEsol": 55.2, "LDA": 43.3, "one-shot HSE06": 66.1}, "energy_of_the_change_from_the_bare_film_eV": {"for": "each pair of charges", "r²SCAN+rVV10": -3.942, "r²SCAN": -3.662, "PBEsol": -3.454, "LDA": -3.769, "one-shot HSE06": -3.205, "methods_agree_on_the_sign": "yes"}}, "r²SCAN+rVV10_stress": {"about": "The film's stress beyond its crystal's, as the mean of its two faces. It's positive where a face would shrink, and x is along the cell's first axis.", "surface_stress_N_per_m": {"xx": 0.77, "yy": 5.63, "xy": -1.43}}, "r²SCAN+rVV10_polarisation": {"the_crystal's_bound_charge_by_formal_charges": "0.87 e on each face of the cell (38 μC/cm²), positive on the bottom", "opposite_charge_of_the_moved_ions_e": 1, "cations'_mean_shift_against_the_anions_along_x_y_and_the_normal_A": {"in_the_crystal": [0.0, -0.211, -0.197], "in_the_film's_middle": [0.0, -0.219, -0.221]}, "about_that_shift": "The film's is the crystal's, plus the mean change in each middle cation's offset from the centre of the 8 anions that are its nearest in the unstrained crystal.", "that_shift_in_the_middle_along_the_crystal's_as_percent_of_it": 108}, "levels_eV": {"the_top's_vacuum_over_the_bottom's": {"r²SCAN+rVV10": -0.42, "r²SCAN": -0.42, "PBEsol": -0.35, "LDA": -0.31}, "about_the_edges": "Against the vacuum beside each face. The film's own edges are its last filled and first empty levels, wherever in the film they lie. The crystal's edges are those of the bulk, placed by the mean potential at the middle layers' cations, so they leave out surface states and confinement.", "the_film's_own_edges": {"r²SCAN+rVV10": {"top": {"ionisation_energy": 5.84, "electron_affinity": 1.73}, "bottom": {"ionisation_energy": 6.27, "electron_affinity": 2.15}, "gap": 4.11}, "one-shot HSE06": {"top": {"ionisation_energy": 6.58, "electron_affinity": 1.33}, "bottom": {"ionisation_energy": 7.01, "electron_affinity": 1.75}, "gap": 5.25}}, "the_crystal's_edges": {"r²SCAN+rVV10": {"top": {"ionisation_energy": 5.91, "electron_affinity": 1.41}, "bottom": {"ionisation_energy": 6.34, "electron_affinity": 1.84}, "gap": 4.5}, "one-shot HSE06": {"top": {"ionisation_energy": 6.66, "electron_affinity": 0.94}, "bottom": {"ionisation_energy": 7.08, "electron_affinity": 1.36}, "gap": 5.72}}, "change_in_the_crystal's_ionisation_energy_from_the_bare_film_as_the_faces'_mean": {"r²SCAN+rVV10": -0.54, "one-shot HSE06": -0.54, "methods_agree_on_the_sign": "yes"}}, "r²SCAN+rVV10_structure": {"about": "Coordinations are Hoppe's effective ones, with their weighted bond lengths. An anion's charge is Bader's, with its hydrogens'. A face's anions are those down to 1.2 Å under its outer layer of cations.", "space_group_within_0.05_A": "P1", "its_cut_leaves_two_like_faces": false, "the_crystal": {"coordination": 6.8, "bond_A": 2.139, "bader_charge_e": 2.67, "anions": ["4 O on 3 cations at 2.11 Å, -1.33 e", "4 O on 4 cations at 2.18 Å, -1.34 e"]}, "layers_of_cations_from_the_top": {"coordination": [5.0, 6.5, 6.8, 6.8, 6.8, 6.8, 6.8, 6.8, 6.7, 6.8, 6.7, 5.2], "bond_A": [2.071, 2.134, 2.139, 2.14, 2.139, 2.14, 2.14, 2.141, 2.142, 2.152, 2.169, 2.075], "bader_charge_e": [2.6, 2.67, 2.67, 2.67, 2.67, 2.67, 2.67, 2.67, 2.67, 2.67, 2.65, 2.61]}, "spacings_between_them_A": [1.63, 1.908, 1.791, 1.83, 1.812, 1.82, 1.811, 1.809, 1.83, 1.838, 1.649], "their_changes_from_the_crystal's_percent": [-10.4, 4.9, -1.5, 0.7, -0.4, 0.1, -0.4, -0.5, 0.6, 1.1, -9.3], "each_face's_anions_and_any_foreign_ones_inside": {"top": ["1 O on 2 cations at 1.98 Å, -1.25 e", "3 O on 3 cations at 2.15 Å, -1.32 e", "1 OH on 2 cations at 2.23 Å, -0.71 e"], "bottom": ["1 O on 2 cations at 2.02 Å, -1.28 e", "3 O on 3 cations at 2.17 Å, -1.33 e", "1 OH on 2 cations at 2.22 Å, -0.70 e"]}, "cell_A": [[5.039, 0.0, 0.0], [0.0, 7.304, 0.0], [0.0, 0.0, 36.2]], "fractional_positions": {"H": "0.0911 0.9436 0.8067; 0.8041 0.2018 0.1933", "O": "0.8987 0.9441 0.8054; 0.5665 0.4336 0.7830; 0.0646 0.5696 0.7769; 0.4616 0.9611 0.7763; 0.0607 0.1934 0.7521; 0.4565 0.6926 0.7297; 0.9180 0.8217 0.7279; 0.5271 0.2156 0.7262; 0.9318 0.4577 0.7017; 0.5402 0.9530 0.6797; 0.0720 0.0790 0.6774; 0.4630 0.4722 0.6764; 0.0689 0.7175 0.6514; 0.4571 0.2118 0.6292; 0.9231 0.3398 0.6269; 0.5380 0.7309 0.6265; 0.9270 0.9771 0.6011; 0.5397 0.4711 0.5792; 0.0748 0.5998 0.5769; 0.4580 0.9887 0.5763; 0.0698 0.2360 0.5510; 0.4574 0.7303 0.5289; 0.9218 0.8595 0.5266; 0.5392 0.2475 0.5261; 0.9270 0.4952 0.5008; 0.5395 0.9896 0.4785; 0.0766 0.1202 0.4765; 0.4579 0.5063 0.4760; 0.0699 0.7550 0.4509; 0.4572 0.2492 0.4281; 0.9189 0.3800 0.4261; 0.5371 0.7649 0.4259; 0.9183 0.0162 0.4023; 0.5419 0.5060 0.3778; 0.0818 0.6441 0.3769; 0.4537 0.0268 0.3751; 0.0858 0.2746 0.3530; 0.9105 0.9169 0.3288; 0.4586 0.7728 0.3285; 0.5480 0.2813 0.3222; 0.9148 0.5438 0.3061; 0.0800 0.1991 0.2793; 0.4446 0.5582 0.2763; 0.5454 0.0272 0.2719; 0.0980 0.8413 0.2619; 0.8600 0.5468 0.2340; 0.4025 0.3208 0.2229; 0.8758 0.1515 0.2156; 0.3517 0.8274 0.2022", "Hf": "0.7118 0.1804 0.7758; 0.2544 0.4431 0.7351; 0.7279 0.6936 0.6806; 0.2659 0.9543 0.6308; 0.7290 0.2128 0.5803; 0.2670 0.4719 0.5304; 0.7297 0.7310 0.4803; 0.2664 0.9915 0.4299; 0.7319 0.2481 0.3790; 0.2708 0.5060 0.3309; 0.7489 0.7695 0.2841; 0.2488 0.0572 0.2312", "Zr": "0.7359 0.7075 0.7740; 0.2670 0.9652 0.7247; 0.7328 0.2309 0.6738; 0.2667 0.4876 0.6246; 0.7323 0.7464 0.5741; 0.2654 0.0057 0.5238; 0.7316 0.2644 0.4734; 0.2640 0.5224 0.4237; 0.7319 0.7845 0.3747; 0.2686 0.0466 0.3217; 0.7232 0.3190 0.2669; 0.2412 0.5996 0.2287"}}, "notes_on_the_results": {"doubts": ["The bare film that its change counts from is only metastable, 0.32 J/m² over one that has left the phase, in r²SCAN+rVV10."]}, "run_times": ["a crystal's r²SCAN+rVV10 relaxation in VASP, with steps from PET-MAD, 2 runs (12 atoms): 255 to 281 s each on 16 vCPUs (AMD EPYC, Intel Xeon).", "a search of the faces with the learned potential PET-MAD, 5 runs (72 to 75 atoms): 307 to 610 s each on 16 vCPUs (AMD EPYC, Intel Xeon).", "a film's r²SCAN+rVV10 relaxation in VASP, with steps from PET-MAD, 11 runs (72 to 75 atoms): 1,046 to 6,601 s each on 16 vCPUs (AMD EPYC, Intel Xeon).", "relaxations with the learned potential PET-MAD, 4 runs (72 to 75 atoms): 37 to 308 s each on 8 vCPUs (AMD EPYC).", "a film's single points in VASP, in r²SCAN+rVV10, r²SCAN, PBEsol and the LDA, with Bader's charges by critic2, 2 runs (72 to 75 atoms): 1,268 to 1,774 s each on 16 vCPUs (AMD EPYC).", "a film's one-shot HSE06 single point in VASP, after one in r²SCAN+rVV10 (75 atoms): 1,586 s on 32 vCPUs (AMD EPYC).", "a crystal's single points in VASP, in r²SCAN+rVV10, r²SCAN, PBEsol and the LDA, with Bader's charges by critic2 (12 atoms): 143 s on 8 vCPUs (Intel Xeon).", "a crystal's one-shot HSE06 single point in VASP, after one in r²SCAN+rVV10, 3 runs (12 atoms): 174 to 288 s each on 8 vCPUs (AMD EPYC).", "a crystal's single points in VASP, in r²SCAN+rVV10, r²SCAN, PBEsol and the LDA, with Bader's charges by critic2, 2 runs (12 atoms): 169 to 322 s each on 16 vCPUs (AMD EPYC).", "a film's one-shot HSE06 single point in VASP, after one in r²SCAN+rVV10 (72 atoms): 2,236 s on 16 vCPUs (Intel Xeon).", "a molecule's r²SCAN+rVV10 relaxation in VASP, and its single points in the other functionals (3 atoms): 457 s on 16 vCPUs (AMD EPYC)."]}